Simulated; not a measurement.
{"reaction": "AlCl2(NEt2) → AlCl2(NHEt) + C2H4", "what": "Loss of an alkene from NEt2 in dichloro(diethylamido)aluminium, in the gas", "ligands": {"NEt2": "diethylamido", "NHEt": "ethylamido"}, "about": "Each species is calculated as one uncharged molecule in vacuum, in its lowest form found, whatever its form in a real solid, liquid or vapour. Molecules are chosen to fill series, and some have never been made.", "series": ["Loss of an alkene from NEt2 in MCl2(NEt2), in the gas", "Loss of an alkene from X in AlCl2X, in the gas", "Loss of an alkene from NEt2 in Al(NEt2)Z2, in the gas"], "method": {"program": "The DFT code, in Gaussian basis sets, with all electrons and scalar relativity (X2C).", "structures": "Shapes, conformers and spins were searched with the learned potential OrbMol-v2. The lowest few of each spin were then relaxed in PBE0-D3(BJ), which also gave the harmonic vibrations. That used x2c-TZVPPall on C and H, and the energies' basis on other atoms.", "energies": "Single points on those structures, each with a search for lower electronic states, in x2c-TZVPPall (quadruple zeta from K on) with added diffuse functions, and with no counterpoise correction. Open shells are unrestricted, and so is a singlet where that lowers it. Each species has the spin that is lowest in ωB97M-V, which is the main method. ωB97M(2) is a double hybrid.", "CCSD(T)": "On restricted Hartree–Fock orbitals, in x2c-TZVPPall, plus MP2's change on going to x2c-QZVPPall with added diffuse functions. Hf to Hg instead have cc-pwCVTZ-PP and cc-pwCVQZ-PP, with core potentials. The valence is correlated, with any shells just under it, and the rest is frozen. It isn't extrapolated to a complete basis.", "thermal_terms": "An ideal gas at 1 bar, of rigid rotors with PBE0-D3(BJ)'s unscaled harmonic vibrations. The entropy of modes under about 100 cm⁻¹ is damped by Grimme's formula. Only one conformer counts, so entropies and free energies of floppy molecules are rough. All the methods share these terms, and the spin–orbit shift.", "charges_and_bond_orders": "Intrinsic charges and spin populations come from the DFT code's own form of intrinsic atomic orbitals, and bond orders are Wiberg–Mayer indices in similar orbitals.", "spin_orbit_coupling": "Only degenerate radicals' first-order lowering is counted, from their PBE0 orbitals, or for a free atom from the DFT code's built-in PBE atom."}, "check_against_measurements": "This kind of step is unchecked, as the check had no such case. On 16 measured enthalpies of reductive elimination (of H2, CH4, SiH4 or a halogen, mostly from groups 13 and 14), ωB97M-V is off by a mean of 11 kJ/mol (3.7%), and passes the marks that were set beforehand.", "check_of_the_search": "Of 139 random reactions that were searched again, with 2.5 times the effort and other random starts, 0 of 263 species and 2 of 32 saddles came out over 4 kJ/mol lower. The largest fall in a barrier was 41 kJ/mol (13%). The reaction enthalpies moved by a mean of 0.1 kJ/mol (0.04%). That leaves out 1 whose repeat hadn't ended.", "products_less_reactants": {"enthalpy_at_298_K_kJ_per_mol": {"ωB97M-V": 72.0, "PBE0-D3(BJ)": 85.7, "r²SCAN-D4": 75.9, "ωB97M(2)": 74.6, "CCSD(T)": 69.3}, "agreement": "The 5 values agree on its sign. They span 16 kJ/mol, or 23% of ωB97M-V's.", "its_parts_kJ_per_mol": {"ωB97M-V electronic energy": 82.7, "spin–orbit shift": 0.0, "PBE0-D3(BJ) zero-point energy": -13.8, "heating to 298 K": 3.1}, "PBE0-D3(BJ)_entropy_at_298_K_J_per_mol_K": 172, "ωB97M-V_Gibbs_energy_at_1_bar_kJ_per_mol": {"298 K": 21, "500 K": -16, "700 K": -51}, "D3(BJ)_dispersion's_part_of_PBE0's_value_kJ_per_mol": 13.6}, "barrier": {"path": "One step, in the reactant's spin, in which a hydrogen moves from the alkyl group's second carbon to the ligand's donor atom, whose bond to that group breaks. No other mechanism was searched, and one may be faster.", "no_result": "The learned potential OrbMol-v2 found a saddle point, but neither PBE0-D3(BJ) nor ωB97M-V gave one from it that joins these reactants and products. That doesn't show that there is none."}, "species": [{"species": "AlCl2(NEt2)", "name": "dichloro(diethylamido)aluminium", "formula": "C4H10AlCl2N", "spin": "singlet", "starts_relaxed": {"by the learned potential": 32, "by DFT, until clearly higher": 3}, "in_PBE0-D3(BJ)": {"bonds_to_the_centre": [{"ligand": "Cl", "count": 2, "distances_Å": {"Al–Cl": 2.085}, "bond_order": 0.94, "relaxed_force_constant_N_per_m": 264, "ligand's_intrinsic_charge_e": -0.37}, {"ligand": "NEt2", "count": 1, "distances_Å": {"Al–N": 1.752}, "bond_order": 0.92, "relaxed_force_constant_N_per_m": 419, "ligand's_intrinsic_charge_e": -0.34}], "angles_degrees": {"Cl–Al–Cl": [119], "Cl–Al–N": [120]}, "centre's_charge_e": {"intrinsic": 1.07, "Bader": 2.4}, "dipole_moment_D": 2.5, "highest_filled_level_eV": -6.8, "orbital_gap_eV": 5.98, "zero_point_energy_kJ_per_mol": 375.0, "entropy_at_298_K_J_per_mol_K": 438, "strongest_harmonic_infrared_bands_[cm⁻¹,km/mol]": [[608, 173], [1064, 82], [1205, 94], [1408, 67], [3126, 120]], "atoms_Å": "Al 0.000 0.000 0.000; Cl 0.120 1.783 -1.074; Cl 1.193 -0.250 1.692; C -1.394 -1.925 -2.895; C -1.927 -1.155 -1.698; N -1.091 -1.271 -0.513; C -1.231 -2.523 0.217; C -2.478 -2.585 1.083; H -0.417 -1.540 -3.192; H -1.285 -2.988 -2.676; H -2.072 -1.829 -3.746; H -2.016 -0.099 -1.965; H -2.944 -1.491 -1.464; H -0.351 -2.662 0.851; H -1.227 -3.361 -0.489; H -3.386 -2.446 0.494; H -2.552 -3.554 1.582; H -2.450 -1.808 1.850"}}, {"species": "AlCl2(NHEt)", "name": "dichloro(ethylamido)aluminium", "formula": "C2H6AlCl2N", "spin": "singlet", "starts_relaxed": {"by the learned potential": 32, "by DFT, until clearly higher": 2}, "in_PBE0-D3(BJ)": {"bonds_to_the_centre": [{"ligand": "Cl", "count": 2, "distances_Å": {"Al–Cl": 2.083}, "bond_order": 0.94, "relaxed_force_constant_N_per_m": 267, "ligand's_intrinsic_charge_e": -0.37}, {"ligand": "NHEt", "count": 1, "distances_Å": {"Al–N": 1.747}, "bond_order": 0.93, "relaxed_force_constant_N_per_m": 427, "ligand's_intrinsic_charge_e": -0.36}], "angles_degrees": {"Cl–Al–Cl": [120], "Cl–Al–N": [120]}, "centre's_charge_e": {"intrinsic": 1.1, "Bader": 2.41}, "dipole_moment_D": 2.43, "highest_filled_level_eV": -7.31, "orbital_gap_eV": 6.42, "zero_point_energy_kJ_per_mol": 227.0, "entropy_at_298_K_J_per_mol_K": 392, "strongest_harmonic_infrared_bands_[cm⁻¹,km/mol]": [[527, 73], [612, 180], [765, 72], [1168, 134], [1427, 63]], "atoms_Å": "Al 0.000 0.000 0.000; Cl -0.959 1.098 -1.487; Cl 1.117 0.977 1.461; C -0.606 -3.421 1.778; C 0.444 -2.677 0.975; N -0.127 -1.742 0.022; H -0.140 -4.124 2.473; H -1.269 -3.990 1.121; H -1.219 -2.724 2.352; H 1.088 -3.397 0.456; H 1.097 -2.120 1.653; H -0.689 -2.202 -0.679"}}, {"species": "C2H4", "name": "ethylene", "formula": "C2H4", "smiles": "C=C", "spin": "singlet"}], "run_times": ["search over shapes, conformers and spins, with the learned potential OrbMol-v2, 3 runs (6 to 18 atoms): 14 to 91 s each on 4 vCPUs (AMD EPYC, Intel Xeon).", "PBE0-D3(BJ) relaxations and vibrations, in the DFT code (18 atoms): 207 s on 8 vCPUs (AMD EPYC).", "single points in four functionals, with PBE0's charges and bond orders, in the DFT code (18 atoms): 102 s on 8 vCPUs (AMD EPYC).", "PBE0-D3(BJ) relaxations and vibrations, in the DFT code, 2 runs (6 to 12 atoms): 10 to 126 s each on 4 vCPUs (AMD EPYC).", "single points in four functionals, with PBE0's charges and bond orders, in the DFT code, 2 runs (6 to 12 atoms): 17 to 109 s each on 4 vCPUs (AMD EPYC).", "CCSD(T) in a triple-zeta basis, and MP2 in a quadruple-zeta one, in the DFT code, 2 runs (12 to 18 atoms): 56 to 326 s each on 16 vCPUs (AMD EPYC).", "CCSD(T) in a triple-zeta basis, and MP2 in a quadruple-zeta one, in the DFT code (6 atoms): 5 s on 4 vCPUs (AMD EPYC).", "search for the saddle point, with the learned potential OrbMol-v2 (18 atoms): 561 s on 4 vCPUs (AMD EPYC).", "PBE0-D3(BJ) saddle search and vibrations, in the DFT code (18 atoms): 181 s on 8 vCPUs (AMD EPYC).", "ωB97M-V saddle search, relaxations and vibrations, in the DFT code (18 atoms): 708 s on 16 vCPUs (AMD EPYC)."]}